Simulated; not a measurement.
{"formula": "Rb3AcBi2S6", "space_group": "C2/m", "property": "refractive index and optical absorption", "method": {"name": "r²SCAN with spin–orbit coupling, by independent particles, with the shift that would give HSE06's gap without the coupling, and without excitons, local fields or phonons", "program": "dft", "known_error": "In our tests it missed 15 measured gaps of compounds of Tl, Pb or Bi by 0.4 eV on average, mostly too low, and eight refractive indices were 4% too high."}, "notes": ["Each transition is smeared by 0.1 eV, which limits how well an onset is placed.", "The remaining notes are on the crystal's structure and ground state.", "Without spin–orbit coupling, the gap in r²SCAN+rVV10 of a compound of Pb, Bi or Po can be far wider than the real one, as it is in PbTe and Bi₂Te₃.", "With spin–orbit coupling a gap in r²SCAN+rVV10 is usually too narrow, so it needn't be nearer the real one than the gap without."], "structure": {"cell": {"a": 7.329, "b": 12.695, "c": 8.039, "beta": 107.72}, "sites": [["Rb", "2a", 0, 0, 0], ["Rb", "4g", 0, 0.3343, 0], ["Bi", "4h", 0, 0.1667, 0.5], ["Ac", "2d", 0, 0.5, 0.5], ["S", "4i", 0.2223, 0, 0.7043], ["S", "8j", 0.2412, 0.327, 0.7045]], "relaxed_in": "r²SCAN+rVV10", "starting_structure": "a calculated one from the Alexandria database"}, "values": {"refractive_index_at_long_wavelengths": 2.54, "electronic_permittivity": 6.48, "refractive_index_at_589_nm": 2.87, "refractive_index_at_589_nm_by_polarisation": {"perpendicular to the ab plane": 2.66, "along b": 2.97, "along a": 2.98}, "birefringence_at_long_wavelengths": 0.197, "birefringence_at_589_nm": 0.315, "abbe_number": null, "onset_of_direct_absorption_at_1_per_μm_eV": 2.55, "onset_above_band_gap_eV": 0.2, "onset_of_direct_absorption_at_10_per_μm_eV": 2.69, "direct_absorption_at_589_nm_per_μm": 0, "efficiency_of_an_ideal_solar_cell_0.5_μm_thick_by_direct_absorption_percent": 11.5}, "ground_state": {"method": "r²SCAN+rVV10", "program": "dft", "energy_above_hull_meV_per_atom": 0, "magnetic_order": "none"}, "notes_on_the_results": {"notes": ["Every transition is moved up by 0.34 eV, which without the coupling would make the least direct gap 3.01 eV, as in HSE06. The coupling narrows r²SCAN's least direct gap by 0.66 eV, to 2.01 eV, which the shift makes 2.35 eV. It narrows r²SCAN's band gap by 0.65 eV, and the same change turns the 3.01 eV in HSE06 into 2.35 eV.", "The polarisations' onsets lie close together: their spread, from where one reaches 1 per μm to where all do, is 0.05 eV.", "Up to 9 eV, the mean ε₂, smoothed by 0.1 eV, has peaks of 5.0 at 2.9 eV, 10 at 3.5 eV, 10 at 5.0 eV and 5.3 at 8.0 eV.", "The mean index rises by 0.5265 from 656 to 486 nm, for an Abbe number of 3.6, which doesn't count, since the crystal absorbs at or near those wavelengths.", "Sunlight (AM1.5G) offers 8.2 mA/cm² above the band gap of 2.35 eV, of which a film 500 nm thick on a mirror, with no reflection at its front, absorbs 6.1. With only the radiative loss of a perfect absorber with that gap, a film's efficiency would be 11.5%.", "Without the coupling, by the same functional and shift, absorption would reach 1 per μm at 3.29 eV, which is 0.28 eV above its band gap of 3.01 eV; the index at 589 nm would be 2.67; the Abbe number would be 9.3; a film's efficiency would be 2.3%."]}, "run_times": {"this_property": ["r²SCAN single point, 2 runs (12 atoms): 10 s (30 k-points) and 21 s (108 k-points) on 4 vCPUs (AMD EPYC).", "r²SCAN single point with band energies (12 atoms, 30 k-points, bands at 76 k-points): 13 s on 16 vCPUs (Intel Xeon).", "r²SCAN single point with band energies (12 atoms, 30 k-points, bands at 23 k-points): 18 s on 4 vCPUs (Intel Xeon).", "HSE06 single point with band energies (12 atoms, 30 k-points, bands at 6 k-points): 38 s on 16 vCPUs (Intel Xeon).", "r²SCAN+SOC single point with band energies (12 atoms, 30 k-points, with a search for the band edges over many further k-points): 5.7 min on 16 vCPUs (Intel Xeon).", "r²SCAN+SOC single point with independent-particle optics (12 atoms, 30 k-points, 810-point k-mesh for the optics, 150 empty bands): 63 min on 16 vCPUs (Intel Xeon).", "r²SCAN single point with independent-particle optics (12 atoms, 30 k-points, 810-point k-mesh for the optics, 75 empty bands): 3.0 min on 16 vCPUs (Intel Xeon).", "r²SCAN single point with independent-particle optics (12 atoms, 48 k-points, 75 empty bands, k·p interpolation between the k-points): 22 min on 4 vCPUs (Intel Xeon).", "Together these used 21 vCPU-hours."]}}